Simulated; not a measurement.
{"material": "amorphous Zn₄₂Sn₃₇In₂₁ oxide", "family": "amorphous oxide semiconductors", "design": {"base": "Zn", "second": "Sn", "second_percent": 37, "third": "In", "third_percent": 21, "fourth": null, "fourth_percent": 0}, "nominal_atomic_percent": {"In": 8.48, "O": 59.6, "Sn": 14.95, "Zn": 16.97}, "method": "The learned potential PET-MAD-S 1.6 cooled 6 melts of about 100 atoms (starting temperature 3100 to 3700 K) at 77 to 610 K/ps, with its pressure corrected to DFT's, to 45% of their starting temperature, and then to 300 K in a few ps. r²SCAN+rVV10 then relaxed each glass's atoms and volume at 0 K. Springs kept the hot anions from pairing. So fast a quench leaves more disorder than a real glass has, and the composition may really crystallise or unmix. VASP then calculated the cells in r²SCAN+rVV10 at one k-point, without spin. A cell counts as relaxed if no force is over 0.15 eV/Å. A learned potential proposes how the ions follow a strain or a field, and directions in which it slides are pinned. That can leave one cell's modulus a fifth too high. The moduli are Voigt's averages, an upper bound. Neighbours are counted within 1.32 times the cation's usual distance to its three nearest anions, and their means are over the cations. The mean bond length averages each kind of bond's median. The formation energy is from the elements' crystals and molecules, whose runs had their own cutoff and k-meshes, with no correction. The electrons' responses are plain r²SCAN's. ε∞ is from our DFT code, by perturbation theory on a 3×3×3 mesh, with the cells as VASP had relaxed them. The ions' part of κ is VASP's, with Born charges from a finite field at one k-point. The spectrum is VASP's, of independent electrons on a 3×3×3 mesh, with the empty bands raised by HSE06's shift. Tauc's line is fitted where α is 30,000 to 200,000 per cm, and no gap is given where it ends well below the cells' lowest transitions. The index is at 633 nm, from our DFT code's ε∞, with that spectrum's dispersion.", "check_against_measurements": {"summary": "Against measurements on dense films and bulk glasses of oxides and oxynitrides, this method's mean error, and its root-mean-square error in a change, were: density 1% low and 5% (45 cases); Young's modulus 18% low and 21% (29 cases); index 1% high and 3% (34 cases); dielectric constant κ 3% low and 37% (76 cases); Tauc gap 13% low and 23% (31 cases, and 1 with no value). Over amorphous materials of all sorts, they were 1% high and 2% for 50 bond lengths, and 1% high and 13% for 53 coordination numbers. No formation energy or thermal conductivity was compared. Those cases had ε∞ from VASP's finite field at one k-point, so the index and κ with our DFT code's ε∞ haven't been compared with measurements.", "properties": {"density": {"bar": "met", "least_change_taken_as_resolved": "12%"}, "Young's modulus": {"bar": "missed, with an error in a change of 21% (23% among films), against a bar of 11% and 64% for predicting no change", "least_change_taken_as_resolved": "26%"}, "refractive index": {"bar": "missed, with an error in a change of 4.1% among films, against a bar of 3.5% and 19% for predicting no change", "least_change_taken_as_resolved": "7%"}, "dielectric constant κ": {"bar": "missed, with an error in a change of 37% (45% among films), against a bar of 15% and 90% for predicting no change", "least_change_taken_as_resolved": "57%"}, "mean bond length": {"bar": "missed, with an error in a change of 2.7% among films, against a bar of 2% and 22% for predicting no change", "least_change_taken_as_resolved": "4%"}, "mean coordination number": {"bar": "missed, with an error in a change of 13% (15% among films), against a bar of 10% and 69% for predicting no change", "least_change_taken_as_resolved": "17%"}}}, "density_g_per_cm3": {"mean": 6.36, "standard_error": 0.073, "cells": 6}, "youngs_modulus_gpa": {"mean": 112.243, "standard_error": 5.279, "cells": 6}, "refractive_index": {"mean": 2.156, "standard_error": 0.013, "cells": 4}, "static_dielectric_constant": {"mean": 15.85, "standard_error": 0.888, "cells": 4}, "mean_coordination": {"mean": 5.198, "standard_error": 0.057, "cells": 6}, "mean_bond_length_angstrom": {"mean": 2.066, "standard_error": 0.002, "cells": 6}, "formation_energy_ev_per_atom": {"mean": -1.695, "standard_error": 0.01, "cells": 6}, "reuss_lower_bound_on_youngs_modulus_gpa": 103.23, "neighbours": {"In": {"O": {"number": 5.8, "median_distance_angstrom": 2.167}}, "O": {"In": {"number": 0.812, "median_distance_angstrom": 2.167}, "Sn": {"number": 1.426, "median_distance_angstrom": 2.058}, "Zn": {"number": 1.286, "median_distance_angstrom": 2.011}}, "Sn": {"O": {"number": 5.656, "median_distance_angstrom": 2.058}}, "Zn": {"O": {"number": 4.5, "median_distance_angstrom": 2.011}}}, "notes_on_the_results": {"remarks": ["1 of the 6 melts showed Bragg peaks at first, and ended amorphous only when cooled again, faster.", "HSE06's highest filled and lowest empty levels at Γ, which may be a defect's, lie 2.05, 2.15, 2.25, 2.16 eV apart in the cells. It puts the six levels on each side of the gap 1.18 eV further apart, on average, than r²SCAN does.", "No Tauc gap is given, since the fitted line ends below the cells' lowest transitions.", "The cells' own indices are 2.178, 2.165, 2.119, 2.161, and those cells' mean density is 6.294 g/cm³."]}, "run_times": ["r²SCAN response to a field in our DFT code, 4 runs (99 to 104 atoms): 26 to 31 s each on one H100."]}